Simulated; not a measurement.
{"formula": "MgCrBO4", "space_group": "Pnma", "property": "band gap and magnetic moments under pressure", "method": {"name": "r²SCAN+U (U = 1 eV on Cr), from cells of slightly less and more volume with the shape and atoms relaxed, at 0 K", "program": "dft", "known_error": "In our tests of r²SCAN on nine mostly stiff crystals without moments, the gap's dE/d ln V was on average 1.0 eV from the measured one and its dE/dP 7 meV per GPa, though a soft crystal's error per GPa can be many times that, and those tests say nothing of a magnet's slopes."}, "notes": ["The remaining notes are on the crystal's structure and ground state.", "In our tests on oxides, the gap in r²SCAN with a U missed measured ones by 0.5 eV on average, and was about as often too wide as too narrow.", "r²SCAN+U can choose the wrong magnetic order, or give one to a crystal that really has none."], "values": {"gap_slope_with_pressure_meV_per_GPa": 13.7, "gap_slope_with_log_volume_eV": -2.35, "least_direct_gap_slope_with_log_volume_eV": -2.35, "log_moment_slope_with_log_volume": 0.15, "hydrostatic_bulk_modulus_GPa": 172}, "structure": {"cell": {"a": 9.939, "b": 5.792, "c": 4.424}, "sites": [["Mg", "4c", 0.2244, 0.25, 0.4886], ["Cr", "4a", 0, 0, 0], ["B", "4c", 0.4088, 0.25, 0.9162], ["O", "4c", 0.0509, 0.25, 0.7268], ["O", "4c", 0.4124, 0.25, 0.245], ["O", "8d", 0.1544, 0.5437, 0.2786]], "relaxed_in": "r²SCAN+U (U = 1 eV on Cr)", "starting_structure": "a guess, made by putting other elements into another crystal's structure, and relaxing or resizing it with learned potentials"}, "ground_state": {"method": "r²SCAN+U", "program": "dft", "energy_above_hull_meV_per_atom": 0, "band_gap_eV": 3.66, "magnetic_order": "antiferromagnetic"}, "notes_on_the_results": {"notes": ["With 2% less and more volume (steps of 0.02 in ln V), and the shape and atoms relaxed, in the same magnetic order, the pressure changes by +3.59 and −3.28 GPa, which is a bulk modulus of 172 GPa. Each 1% of volume changes a by 0.46%, b by 0.33% and c by 0.21%.", "The r²SCAN+U gap changes by +47 meV when squeezed and by −47 meV when stretched, so dE/d ln V is −2.35 eV and dE/dP is 13.7 meV per GPa.", "The gap stays direct, so the least direct gap has nearly the same slope.", "The integral of the spin density's size, which is 0.45 μB per atom, changes by −0.31% when squeezed and by +0.30% when stretched, so d ln m/d ln V is 0.15."]}, "run_times": {"this_property": ["r²SCAN+U relaxation in a fixed cell, 6 runs (28 atoms, 150 k-points, spin-polarised): from 29 s (1 step) to 63 s (5 steps) on 16 vCPUs (AMD EPYC), summing to 4.5 min.", "r²SCAN+U single point with band energies, 3 runs (28 atoms, 150 k-points, bands at 107 k-points, spin-polarised): 38 to 39 s each on 16 vCPUs (AMD EPYC), summing to 1.9 min.", "Together these used 1.7 vCPU-hours."]}}